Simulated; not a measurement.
{"formula": "Co2Ge3S3", "space_group": "R-3", "property": "electric field gradients and quadrupole couplings", "method": {"name": "r²SCAN", "program": "dft", "known_error": "In our tests on 74 crystals, 83 quadrupole couplings of various elements lay typically 10% from the measured ones, and within 25% four times in five, though small ones can be far off."}, "notes": ["The gradients are for atoms at rest. Vzz is the tensor's principal value of largest size. A coupling is the size of eQVzz/h, for the isotope's tabulated quadrupole moment Q (Stone, IAEA, INDC(NDS)-0833, 2021). A site's number counts its element's sites in the structure's order."], "caution": "Some of these results are doubtful; see the notes after them.", "structure": {"cell": {"a": 11.304, "c": 13.877}, "sites": [["Co", "6c", 0, 0, 0.2447], ["Co", "18f", 0.0004, 0.4981, 0.7563], ["Ge", "18f", 0.0109, 0.8376, 0.3396], ["Ge", "18f", 0.0602, 0.4557, 0.6057], ["S", "18f", 0.0189, 0.8381, 0.8345], ["S", "18f", 0.0538, 0.4529, 0.1002]], "relaxed_in": "r²SCAN", "starting_structure": "a calculated one from the Materials Project"}, "values": {"sites": {"Co1": {"Vzz_1e21_V_per_m2": -2.26, "asymmetry": 0.0, "Vzz_axis": "along c", "isotope": "59Co", "quadrupole_coupling_size_MHz": 23.0, "highest_NQR_line_MHz": 4.93}, "Co2": {"Vzz_1e21_V_per_m2": -1.74, "asymmetry": 0.87, "Vzz_axis": "at 59° to its shortest bond (to S)", "isotope": "59Co", "quadrupole_coupling_size_MHz": 17.6, "highest_NQR_line_MHz": 3.47}, "Ge1": {"Vzz_1e21_V_per_m2": -21.9, "asymmetry": 0.58, "isotope": "73Ge", "quadrupole_coupling_size_MHz": 104, "highest_NQR_line_MHz": 16.8}, "Ge2": {"Vzz_1e21_V_per_m2": -21.7, "asymmetry": 0.57, "isotope": "73Ge", "quadrupole_coupling_size_MHz": 103, "highest_NQR_line_MHz": 16.7}, "S1": {"Vzz_1e21_V_per_m2": 2.6, "asymmetry": 0.97, "isotope": "33S", "quadrupole_coupling_size_MHz": 4.35, "highest_NQR_line_MHz": 2.5}, "S2": {"Vzz_1e21_V_per_m2": 2.3, "asymmetry": 0.5, "isotope": "33S", "quadrupole_coupling_size_MHz": 3.85, "highest_NQR_line_MHz": 2.01}}}, "ground_state": {"method": "r²SCAN", "program": "dft", "energy_above_hull_meV_per_atom": 0, "magnetic_order": "none"}, "notes_on_the_results": {"notes": ["By Löwdin's projections, Co1's d orbitals hold 7.95 electrons, and dxy + dx²−y² − (dxz + dyz)/2 − dz² is −0.08, with z along the axis of Vzz; Co2's d orbitals hold 7.95 electrons, and dxy + dx²−y² − (dxz + dyz)/2 − dz² is −0.09, with z along the axis of Vzz. These counts move charge from anions to cations, so they compare only between sites with like neighbours, and to about 0.03 electron. A positive imbalance makes Vzz more positive, but uneven p orbitals, which aren't counted, often outweigh it.", "Where the asymmetry is near 1, Vzz's sign and axis say little.", "The remaining notes are on the crystal's structure and ground state.", "At its size, the gap in r²SCAN is typically 20 to 40% too narrow, by our tests, and can be under half the real one."]}, "run_times": {"this_property": ["r²SCAN single point with electric field gradients (32 atoms, 81 k-points): 13 s on 16 vCPUs (AMD EPYC).", "r²SCAN single point (32 atoms, 81 k-points): 22 s on 16 vCPUs (AMD EPYC).", "Together these used 9.3 vCPU-minutes."]}}